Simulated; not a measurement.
{"formula": "KCr5O8", "space_group": "C2/m", "property": "relaxed structure and formation energy", "method": {"name": "r²SCAN+U (U = 1 eV on Cr)", "program": "dft", "known_error": "On oxides and halides with a U in our tests, it missed measured formation enthalpies by 0.03 eV per atom and volumes by 1% on average. Its competing phases and elements may have used any of our builds. Put on one zero, their energies agreed within 0.13 meV per atom in nine of ten, but about one magnetic run in fifty ended in another state."}, "notes": ["A learned potential took the relaxation's first steps, and DFT finished it. No distortion of lower symmetry was looked for, except any that an order of spins or orbitals brings, so the crystal may be unstable against one.", "The hull is built from a list of measured and predicted phases of these elements, in the same method. Most of those were relaxed by a learned potential and then loosely by DFT, which in a few left the potential's cell as it was.", "The energies of the metals with a U, and of O₂, F₂ and Cl₂, each have a shift that is fitted to measured formation enthalpies.", "A label such as Cr1 counts that element's sites, in the structure's order.", "The formation energy is relative to bcc K, Cr's fitted energy and O₂'s fitted energy.", "Our list of phases has no other structure of this formula, so none was compared.", "Its gap is called direct or indirect in the zone of the magnetic cell, which is twice as large as the crystal's primitive cell and folds its bands.", "In our tests on oxides, the gap in r²SCAN with a U missed measured ones by 0.5 eV on average, and was about as often too wide as too narrow.", "r²SCAN+U can choose the wrong magnetic order, or give one to a crystal that really has none."], "structure": {"cell": {"a": 14.878, "b": 2.962, "c": 7.322, "beta": 106.11}, "sites": [["K", "2a", 0, 0, 0], ["Cr", "2d", 0, 0.5, 0.5], ["Cr", "4i", 0.1585, 0, 0.4611], ["Cr", "4i", 0.2039, 0, 0.8343], ["O", "4i", 0.079, 0, 0.6354], ["O", "4i", 0.2665, 0, 0.3496], ["O", "4i", 0.3262, 0, 0.0234], ["O", "4i", 0.4147, 0, 0.6701]], "relaxed_in": "r²SCAN+U (U = 1 eV on Cr)", "before_relaxation": {"source": "a calculated one from the Open Quantum Materials Database", "space_group": "C2/m", "cell": {"a": 15.122, "b": 2.986, "c": 7.412, "beta": 106.49}, "sites": [["K", "2a", 0, 0, 0], ["Cr", "2d", 0, 0.5, 0.5], ["Cr", "4i", 0.1574, 0, 0.4522], ["Cr", "4i", 0.2033, 0, 0.8325], ["O", "4i", 0.0806, 0, 0.6305], ["O", "4i", 0.2672, 0, 0.352], ["O", "4i", 0.3259, 0, 0.023], ["O", "4i", 0.4183, 0, 0.6763]]}}, "values": {"formation_energy_eV_per_atom": -2.299, "energy_above_hull_meV_per_atom": 20, "band_gap_eV": 2.78, "gap_is_direct": false, "least_direct_gap_eV": 2.92, "density_g_per_cm3": 4.58, "volume_Å3_per_atom": 11.07, "magnetic_order": "antiferromagnetic", "kind_of_order_is_decided_in_this_method": true, "net_moment_μB_per_formula_unit": 0.0, "dimensions_of_bonding": 3, "is_polar": false, "nearest_neighbours_Å": {"Cr–O": 1.93, "K–O": 2.82}, "neighbours": {"K": "10 O (4 at 2.82, 4 at 3.03 and 2 at 3.20 Å) and 2 K at 2.96 Å", "Cr1 and Cr2": "6 O at 1.93 to 2.12 Å [CrO₆ octahedron, angles 83 to 102°]", "Cr3": "6 O at 1.93 to 2.13 Å [CrO₆ octahedron, uneven bonds, angles 82 to 100°]", "O1": "4 Cr (1 at 1.97, 2 at 1.98 and 1 at 2.02 Å) and 1 K at 3.20 Å", "O2": "5 Cr (1 at 1.99, 2 at 2.12 and 2 at 2.13 Å)", "O3 and O4": "3 Cr at 1.93 to 2.01 Å and 2 K at 2.82 to 3.03 Å"}, "shortest_distances_of_other_pairs_Å": {"Cr–Cr": 2.63, "K–Cr": 3.54}, "lowest_mixture_of_other_formulas": [{"formula": "KCr3O5", "space_group": "C2/m", "share_of_atoms": 0.643, "formation_energy_eV_per_atom": -2.288, "structure_is_by_analogy": true}, {"formula": "Cr2O3", "space_group": "R-3c", "share_of_atoms": 0.357, "formation_energy_eV_per_atom": -2.375, "structure_is_from": "the Materials Project"}], "energy_above_that_mixture_meV_per_atom": 20}, "notes_on_the_results": {"notes": ["Through its 6 O, Cr1 shares edges with 6 Cr, and corners with 4 Cr (Cr–O–Cr 131°). Through its 6 O, Cr2 shares a face with 1 Cr, edges with 6 Cr, and corners with 4 Cr (Cr–O–Cr 126 to 137°). Through its 6 O, Cr3 shares a face with 1 Cr, edges with 4 Cr, and corners with 6 Cr (Cr–O–Cr 126 to 137°). That count leaves out K.", "The relaxed crystal is itself among the listed phases, one from OQMD.", "Occupations of the d shells' natural orbitals, out of 1 for each spin, with U = 1 eV on Cr: Cr1, majority 0.98 × 3, 0.32, 0.30 and minority 0.24 × 2, 0.10, 0.09, 0.08; Cr2, majority 0.98 × 2, 0.97, 0.32, 0.31 and minority 0.24 × 2, 0.11, 0.10 × 2; Cr3, majority 0.98 × 2, 0.97, 0.33, 0.31 and minority 0.24, 0.23, 0.11, 0.09 × 2."]}, "run_times": {"relaxation_and_ground_state": ["The learned potential PET-OMat, first guess at the structure, which DFT may not use (14 atoms): 19 s on 4 vCPUs (AMD EPYC).", "r²SCAN+U single point, 14 runs (14 atoms): from 6 s (60 k-points, light settings) to 25 s (60 k-points, spin-polarised, light settings) on 4 vCPUs (Intel Xeon), summing to 3.8 min.", "r²SCAN+U single point, 23 runs (spin-polarised): from 4 s to 26 s (both of those: 28 atoms, 40 k-points, light settings) on 16 vCPUs, summing to 3.5 min.", "r²SCAN+U relaxation, 7 runs (spin-polarised): from 6 s (14 atoms, 60 k-points, 6 steps) to 31 s (28 atoms, 36 k-points, 5 steps) on 16 vCPUs, summing to 1.8 min.", "r²SCAN+U single point with band energies, 3 runs (28 atoms, 196 k-points, spin-polarised): from 13 s (bands at 11 k-points) to 81 s (bands at 87 k-points) on 16 vCPUs, summing to 1.9 min.", "Together these used 2.2 vCPU-hours."]}}